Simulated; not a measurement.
{"formula": "Gd3RuO7", "space_group": "Cmc2_1", "property": "phonon spectrum", "method": {"name": "harmonic phonons by finite displacements in r²SCAN", "program": "The DFT code for the forces and phonopy 4.13 for the interpolation, with our own scripts for the force constants and sums", "known_error": "In our tests of r²SCAN on magnetic insulators, mostly with a U, the highest optical frequency at Γ, without any longitudinal shift, was typically 1% from the measured one and at worst 35% (17 crystals), and the entropy, which lacks the spins' part, up to 22% too low (4)."}, "notes": ["The force constants are from frozen waves at 8 distinct wavevectors, on a superlattice that is at least 12 Å across.", "Its magnetic state has less symmetry than its space group, as has any distortion that comes with it, which can split modes, and where it makes two kinds of one named point, the softer is listed.", "The LO–TO splitting is from Born charges and ε∞ found by perturbation theory with PBEsol+U, on the crystal as relaxed in PBEsol+U, with a U of 3.5 eV on Ru, so the longitudinal modes and the highest frequency are less sure than the rest.", "The sums over the modes are given whether or not the crystal survives to each temperature, and leave out anharmonicity, thermal expansion and the spins' part.", "The forces are those of its calculated ferrimagnetic order at 0 K.", "An instability between the calculated wavevectors could be missed, as could a weak one to a uniform strain.", "The Debye temperature is that of a Debye spectrum with the same mean frequency, and can lie far from the usual one, which rests on the sound waves.", "The dispersion's lines are in the reciprocal axes of the conventional cell, and run from Γ up to the wave that doubles the primitive cell. A point with * is interpolated, which is least sure for the lowest branches, and can make a real mode imaginary. At ζ = 0 the longitudinal modes have their shift for that direction. The moments make some equivalent directions unlike. Each line is only one of those, and its indices don't say which.", "Wavevectors q are in the reciprocal axes of the conventional cell.", "The remaining notes are on the crystal's structure and ground state.", "r²SCAN can choose the wrong magnetic order, or give one to a crystal that really has none."], "caution": "The crystal's structure or ground state is in some doubt; see the notes after the results.", "values": {"has_imaginary_modes": false, "highest_frequency_cm-1": 786, "optical_frequencies_at_gamma_cm-1": [72, 74, 81, 85, 90, 93, 104, 113, 123, 124, 133, 142, 145, 153, 157, 162, 168, 178, 181, 196, 202, 211, 247, 258, 260, 267, 269, 287, 289, 318, 320, 326, 335, 337, 342, 353, 356, 365, 366, 376, 380, 386, 391, 392, 412, 420, 437, 446, 457, 471, 477, 495, 498, 511, 536, 560, 567, 600, 613, 626, 645, 695, 785], "frequencies_at_zone_boundary_cm-1": {"q = (1/2, 1/2, 1/2)": [37, 37, 71, 72, 89, 89, 95, 95, 105, 106, 120, 120, 128, 128, 140, 140, 161, 161, 174, 174, 185, 185, 201, 202, 216, 216, 267, 268, 276, 277, 299, 299, 304, 304, 320, 321, 340, 342, 362, 363, 374, 375, 386, 388, 401, 402, 412, 412, 420, 422, 458, 459, 472, 472, 515, 515, 540, 540, 574, 576, 637, 638, 651, 653, 761, 761], "q = (1/2, 1/2, 0)": [40, 46, 66, 69, 72, 79, 80, 94, 101, 110, 115, 118, 128, 133, 144, 147, 148, 149, 164, 167, 176, 192, 197, 206, 217, 236, 253, 263, 277, 285, 296, 298, 299, 308, 325, 332, 343, 353, 354, 362, 365, 372, 385, 385, 390, 406, 406, 411, 415, 443, 446, 450, 477, 480, 518, 531, 535, 546, 566, 577, 617, 619, 642, 694, 698, 784], "q = (1, 0, 0)": [46, 68, 76, 78, 87, 90, 92, 92, 103, 105, 112, 114, 120, 133, 139, 140, 140, 145, 165, 166, 167, 181, 188, 218, 223, 237, 261, 269, 273, 285, 286, 289, 299, 310, 320, 322, 347, 356, 362, 364, 366, 371, 380, 388, 399, 400, 401, 404, 420, 435, 444, 468, 475, 504, 525, 536, 539, 545, 553, 589, 603, 621, 675, 696, 697, 783], "q = (0, 0, 1/2)": [56, 56, 73, 73, 81, 81, 89, 89, 116, 116, 119, 119, 122, 122, 144, 144, 151, 151, 155, 155, 193, 193, 203, 203, 218, 218, 264, 264, 275, 276, 296, 297, 315, 316, 330, 331, 353, 354, 364, 365, 366, 367, 374, 374, 393, 394, 411, 411, 438, 438, 449, 450, 472, 473, 517, 517, 531, 532, 552, 553, 627, 628, 649, 650, 765, 765], "q = (1, 0, 1/2)": [68, 68, 70, 70, 89, 90, 101, 101, 101, 102, 114, 115, 128, 128, 140, 140, 144, 144, 163, 163, 198, 198, 202, 202, 215, 215, 257, 257, 267, 268, 301, 302, 314, 315, 317, 317, 353, 353, 359, 361, 375, 375, 389, 391, 404, 404, 406, 406, 424, 424, 450, 451, 486, 486, 521, 522, 533, 534, 590, 591, 638, 639, 653, 654, 761, 762]}, "dispersion_cm-1": {"(ζ, 0, 0)": {"ζ = 0": [0, 0, 0, 72, 74, 81, 85, 89, 93, 104, 116, 123, 124, 133, 142, 145, 153, 157, 167, 168, 178, 181, 201, 208, 219, 247, 257, 260, 267, 269, 289, 313, 318, 320, 331, 335, 337, 342, 355, 365, 365, 376, 380, 386, 386, 391, 412, 420, 425, 437, 446, 457, 471, 495, 498, 511, 525, 536, 566, 569, 613, 626, 645, 676, 695, 785], "ζ = 1/2*": [42, 52, 63, 69, 85, 87, 87, 88, 97, 110, 115, 120, 125, 132, 133, 144, 147, 148, 153, 158, 168, 199, 205, 213, 215, 241, 257, 262, 270, 275, 292, 306, 311, 321, 327, 332, 342, 348, 357, 358, 361, 371, 376, 382, 388, 404, 408, 418, 425, 429, 448, 456, 480, 498, 508, 532, 533, 537, 562, 569, 617, 620, 662, 683, 700, 784], "ζ = 1": [46, 68, 76, 78, 87, 90, 92, 92, 103, 105, 112, 114, 120, 133, 139, 140, 140, 145, 165, 166, 167, 181, 188, 218, 223, 237, 261, 269, 273, 285, 286, 289, 299, 310, 320, 322, 347, 356, 362, 364, 366, 371, 380, 388, 399, 400, 401, 404, 420, 435, 444, 468, 475, 504, 525, 536, 539, 545, 553, 589, 603, 621, 675, 696, 697, 783]}, "(0, ζ, 0)": {"ζ = 0": [0, 0, 0, 72, 78, 81, 85, 89, 93, 104, 113, 123, 132, 133, 142, 153, 157, 162, 168, 178, 178, 190, 196, 202, 211, 247, 257, 260, 267, 270, 287, 293, 318, 320, 326, 335, 338, 342, 353, 356, 365, 366, 379, 386, 391, 392, 408, 420, 435, 441, 457, 471, 477, 495, 498, 511, 511, 536, 560, 600, 606, 613, 645, 671, 695, 785], "ζ = 1/2*": [41, 42, 48, 61, 70, 83, 97, 100, 106, 108, 115, 120, 123, 133, 141, 146, 148, 155, 158, 171, 184, 186, 199, 203, 217, 237, 254, 264, 277, 278, 285, 299, 306, 307, 332, 341, 345, 350, 356, 361, 367, 370, 371, 385, 398, 404, 409, 409, 418, 440, 445, 450, 474, 481, 515, 530, 544, 553, 554, 594, 600, 618, 669, 671, 698, 784], "ζ = 1": [46, 68, 76, 78, 87, 90, 92, 92, 103, 105, 112, 114, 120, 133, 139, 140, 140, 145, 165, 166, 167, 181, 188, 218, 223, 237, 261, 269, 273, 285, 286, 289, 299, 310, 320, 322, 347, 356, 362, 364, 366, 371, 380, 388, 399, 400, 401, 404, 420, 435, 444, 468, 475, 504, 525, 536, 539, 545, 553, 589, 603, 621, 675, 696, 697, 783]}, "(0, 0, ζ)": {"ζ = 0": [0, 0, 0, 72, 74, 81, 85, 90, 93, 104, 113, 123, 124, 133, 142, 145, 154, 158, 162, 168, 178, 181, 196, 202, 211, 247, 258, 260, 269, 287, 289, 312, 318, 325, 328, 335, 337, 342, 354, 365, 366, 376, 380, 385, 389, 392, 412, 420, 432, 437, 446, 457, 471, 477, 498, 511, 536, 538, 560, 567, 600, 626, 645, 694, 696, 785], "ζ = 1/4*": [32, 40, 60, 73, 76, 80, 86, 90, 101, 113, 115, 115, 123, 136, 141, 143, 155, 156, 159, 173, 175, 185, 195, 201, 208, 249, 255, 263, 273, 286, 286, 300, 325, 327, 333, 334, 336, 345, 348, 365, 367, 372, 380, 381, 390, 400, 405, 417, 431, 436, 452, 454, 471, 475, 504, 517, 529, 543, 549, 562, 611, 634, 640, 669, 731, 782], "ζ = 1/2": [56, 56, 73, 73, 81, 81, 89, 89, 116, 116, 119, 119, 122, 122, 144, 144, 151, 151, 155, 155, 193, 193, 203, 203, 218, 218, 264, 264, 275, 276, 296, 297, 315, 316, 330, 331, 353, 354, 364, 365, 366, 367, 374, 374, 393, 394, 411, 411, 438, 438, 449, 450, 472, 473, 517, 517, 531, 532, 552, 553, 627, 628, 649, 650, 765, 765]}}, "density_of_states": {"bin_width_cm-1": 40, "percent_of_modes": [1, 6, 11, 10, 7, 4, 6, 7, 8, 9, 7, 5, 3, 5, 3, 3, 3, 1, 1, 2]}, "mean_frequency_cm-1": 317, "mean_frequency_by_element_cm-1": {"Gd": 130, "Ru": 265, "O": 405}, "debye_temperature_of_the_mean_frequency_K": 609, "widest_gap_cm-1": 0, "zero_point_energy_meV_per_atom": 59.0, "vibrational_free_energy_meV_per_atom": {"50 K": 59, "100 K": 57, "200 K": 45, "298 K": 26, "600 K": -71, "1000 K": -255}, "vibrational_entropy_J_per_K_mol_atoms": {"50 K": 2.0, "100 K": 6.4, "200 K": 15.2, "298 K": 22.5, "600 K": 37.9, "1000 K": 50.1}, "isochoric_heat_capacity_J_per_K_mol_atoms": {"50 K": 3.9, "100 K": 9.1, "200 K": 16.4, "298 K": 20.0, "600 K": 23.4, "1000 K": 24.4}, "isochoric_specific_heat_at_298_K_J_per_g_K": 0.321, "mean_on_site_force_constant_N_per_m": {"Gd": 201, "Ru": 547, "O": 179}, "rms_displacement_along_one_axis_at_298_K_Å": {"Gd": 0.075, "Ru": 0.059, "O": 0.094}, "rms_displacement_along_one_axis_at_0_K_Å": {"Gd": 0.032, "Ru": 0.03, "O": 0.058}, "rms_displacement_by_axis_at_298_K_Å": {"Gd": {"a": 0.069, "b": 0.088, "c": 0.067}, "Ru": {"a": 0.053, "b": 0.071, "c": 0.051}, "O": {"a": 0.091, "b": 0.109, "c": 0.078}}}, "structure": {"cell": {"a": 10.626, "b": 7.397, "c": 7.38}, "sites": [["Gd", "4a", 0, 0.0333, 0], ["Gd", "8b", 0.2247, 0.2984, 0.2572], ["Ru", "4a", 0, 0.4988, 0.5088], ["O", "4a", 0, 0.416, 0.2586], ["O", "8b", 0.1255, 0.3063, 0.9695], ["O", "8b", 0.1304, 0.3254, 0.5485], ["O", "8b", 0.1327, 0.0243, 0.2569]], "relaxed_in": "r²SCAN", "starting_structure": "a calculated one from the Materials Project"}, "ground_state": {"method": "r²SCAN", "program": "dft", "energy_above_hull_meV_per_atom": 0, "magnetic_order": "ferrimagnetic", "kind_of_order_is_decided_in_this_method": false}, "notes_on_the_results": {"notes": ["The optical frequencies at Γ are without the shift of the longitudinal modes, which takes none above the highest.", "The zone's boundary is listed only where a wave doubles the cell. The softest mode there has 72% of its kinetic energy on Gd, 17% on O and 11% on Ru, and moves the atoms mostly along b. O moves furthest.", "The spectrum has no gap wider than 6 cm⁻¹.", "The remaining notes are on the crystal's structure and ground state.", "The crystal's relaxation began in space group Cmcm with 22 atoms in the primitive cell, and didn't keep that symmetry.", "The magnetic order is undecided, since the lowest states are too close to rank with confidence.", "Without a U, the gap in r²SCAN of a compound with moments on an open d shell can be several times too narrow.", "The ground state leaves out spin–orbit coupling, which is strong on Ru, and can change or remove the moments, and with them the order and any gap."]}, "run_times": {"this_property": ["r²SCAN single point, 595 runs (spin-polarised): from 81 s (22 atoms, 256 k-points) to 9.3 min (44 atoms, 128 k-points) on 16 vCPUs, summing to 38 h.", "PBEsol+U single point (22 atoms, 36 k-points, spin-polarised): 50 s on 4 vCPUs (AMD EPYC).", "PBEsol+U single point, 2 runs (22 atoms, spin-polarised): 54 s (144 k-points) and 77 s (192 k-points) on 16 vCPUs (AMD EPYC).", "PBEsol+U relaxation (22 atoms, 64 k-points, spin-polarised, 7 steps): 61 s on 16 vCPUs (AMD EPYC).", "PBEsol+U single point with band energies, 2 runs (22 atoms, 144 k-points, spin-polarised): 59 s (bands at 44 k-points) and 1.7 min (bands at 251 k-points) on 16 vCPUs (AMD EPYC).", "PBEsol+U DFPT permittivity and Born charges with their ground state, with its SCF unconverged (22 atoms, 90 k-points, spin-polarised): 5.0 min on 16 vCPUs (AMD EPYC).", "PBEsol+U DFPT permittivity and Born charges with their ground state (22 atoms, 90 k-points, 384-point k-mesh for the field's response in a reduced basis, spin-polarised): 15 min on 32 vCPUs (Intel Xeon).", "phonopy, phonon spectrum and thermal properties from given force constants (22 atoms): 12 s on 4 vCPUs (AMD EPYC).", "phonopy, phonon density of states from given force constants (22 atoms): 5 s on 4 vCPUs (AMD EPYC).", "phonopy, phonon dispersion from given force constants (22 atoms): 2 s on 4 vCPUs (AMD EPYC).", "Together these used 616 vCPU-hours."]}}